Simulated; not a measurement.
{"subject": "Segregation of Mg in place of Al to the Σ5 (310)[001] symmetric tilt boundary of NiAl (CsCl type)", "series": ["Guests in place of Al at the Σ5 (310)[001] symmetric tilt boundary of NiAl (CsCl type), in which the guest changes", "Mg in place of Al at the grain boundaries of NiAl (CsCl type), in which the boundary changes"], "method": "Plane-wave PAW r²SCAN, at a cutoff of 480 eV, with no spin–orbit coupling, zero-point energy or entropy. The periodic cell has 168 sites and one guest for every 0.78 nm² of the boundary, 8.6 Å from its images. Its size is fixed, and its second boundary, whose atoms are held, is 13.1 Å away. The learned potential PET-MAD proposed forms at the boundary from 34 starts. r²SCAN relaxed 4 of those forms, mostly the likeliest to be lowest. The perfect crystal, in a cell of 128 sites, was searched likewise. Throughout, the perfect crystal included, the guest replaces one Al atom. It may prefer another sort of site, which isn't compared here. A guest beside a vacancy wasn't tried, and a large one may lie lower there. Relaxations ran to 0.015 eV/Å, looser than the program's default, on 5 k-points with a Gaussian smearing of 0.25 eV. Each energy is a single point on 28 k-points, at a smearing of 0.15 eV, with a search for lower electronic states, extrapolated to no smearing. In those the program solves a few k-points and interpolates to the rest, which isn't its default, and the search's trials take a coarser mesh. The other cells' meshes are about as dense. The other methods are such single points on r²SCAN's lowest structures, scaled to their own volume of NiAl: PBEsol (360 eV, lengths × 0.9993) and RPBE (360 eV, lengths × 1.0186). Neighbours are an element's atoms up to 1.25 times as far as its nearest. A Bader charge is left out where the program warned that the basins are ill-defined. A segregation energy is a form's energy less that of the guest's lowest form in the perfect crystal, so a negative one means that the boundary binds it. Whether the guest would dissolve or precipitate isn't tested.", "known_errors": "In our tests on 6 cases in conducting compounds, twice the area moved the lowest segregation energy by 0.03 eV on average (3% of the mean size, and at most 0.05 eV), and the change in the work of separation by 0.02 eV on average (2% of the mean size, and at most 0.03 eV). Harder searches on other potentials found a form over 0.05 eV lower, in the bulk or at the boundary, in 1 of 20 random cases, and on the faces in 1 of 20. The wider cells were of NiAl, RuAl and TiN, the searches were in those, ZrN and TaN, and neither had a silicide or an antisite.", "lab_check": "Too few measurements could be compared to pass or fail our segregation energies in conducting compounds. Against the only one, a loosely measured free energy in NiAl, r²SCAN bound the guest too strongly, by 438% of the measured size.", "clean_boundary": {"method": "r²SCAN", "crystal": "CsCl type", "sigma": 5, "disorientation_deg": 36.87, "energy_J_m2": 1.22, "excess_volume_A": 0.39, "work_of_separation_J_m2": 3.52, "roomiest_hole_radius_A": 2.18, "roomiest_hole_radius_in_the_bulk_A": 1.6, "repeat_in_coincidence_cells": 1, "found_by": "A search of 664 trials on interatomic potentials, ranked by the learned PET-MAD, varied the grains' slide, the boundary's number of atoms and its repeat, at the crystal's composition. r²SCAN relaxed the lowest candidates, and this is the lowest of those that ended soundly, or the simplest that ties with it."}, "in_the_perfect_crystal": [{"form": "in place of Al", "r²SCAN": {"site_without_the_guest": {"neighbours": "8 Ni at a mean 2.48 Å and 6 Al at a mean 2.86 Å", "Voronoi_volume_A3": 11.7}, "guest_to_neighbours_A": {"Ni": [2.55, 2.55, 2.55, 2.55, 2.55, 2.55, 2.55, 2.55], "Al": [2.86, 2.86, 2.86, 2.86, 2.86, 2.86]}, "guest_Voronoi_volume_A3": 12.4, "largest_move_of_the_host_A": 0.07, "guest_Bader_charge_e": 1.6}}], "at_the_boundary": [{"form": "in place of Al, on the plane (the roomiest site)", "such_places_per_nm2": 3.86, "r²SCAN": {"site_without_the_guest": {"neighbours": "8 Ni at a mean 2.59 Å and 6 Al at a mean 2.96 Å", "Voronoi_volume_A3": 13.8}, "guest_to_neighbours_A": {"Ni": [2.67, 2.67, 2.67, 2.67, 2.67, 2.67, 2.67, 2.67], "Al": [2.88, 2.88, 2.95, 2.95, 3.05, 3.05]}, "guest_Voronoi_volume_A3": 14.7, "largest_move_of_the_host_A": 0.09, "segregation_energy_eV": -0.38}}, {"form": "in place of Al, 1.9 Å from the plane", "such_places_per_nm2": 7.71, "r²SCAN": {"site_without_the_guest": {"neighbours": "8 Ni at a mean 2.51 Å and 5 Al at a mean 2.89 Å", "Voronoi_volume_A3": 12.5}, "guest_to_neighbours_A": {"Ni": [2.52, 2.52, 2.63, 2.63, 2.66, 2.66, 2.68, 2.68], "Al": [2.79, 2.87, 2.87, 2.94, 3.16]}, "guest_Voronoi_volume_A3": 14.0, "largest_move_of_the_host_A": 0.19, "segregation_energy_eV": -0.22}}, {"form": "in place of Al, 1.3 Å from the plane", "such_places_per_nm2": 7.71, "r²SCAN": {"site_without_the_guest": {"neighbours": "6 Ni at a mean 2.48 Å and 6 Al at a mean 2.79 Å", "Voronoi_volume_A3": 12.9}, "guest_to_neighbours_A": {"Ni": [2.52, 2.52, 2.53, 2.53, 2.67, 2.67], "Al": [2.56, 2.78, 2.82, 2.88, 2.88, 2.94]}, "guest_Voronoi_volume_A3": 14.0, "largest_move_of_the_host_A": 0.12, "guest_Bader_charge_e": 1.57, "segregation_energy_eV": -0.14}}, {"form": "in place of Al, 2.9 Å from the plane (the tightest site)", "such_places_per_nm2": 7.71, "r²SCAN": {"site_without_the_guest": {"neighbours": "8 Ni at a mean 2.45 Å and 6 Al at a mean 2.90 Å", "Voronoi_volume_A3": 11.5}, "guest_to_neighbours_A": {"Ni": [2.49, 2.49, 2.51, 2.52, 2.54, 2.54, 2.56, 2.56], "Al": [2.86, 2.86, 2.86, 2.87, 2.9, 3.03]}, "guest_Voronoi_volume_A3": 12.3, "largest_move_of_the_host_A": 0.11, "segregation_energy_eV": 0.12}}], "lowest_form": {"segregation_energy_eV": {"r²SCAN": -0.38, "PBEsol": -0.36, "RPBE": -0.37}, "agreement": "The methods agree on the sign. In r²SCAN, PBEsol and RPBE the boundary binds the guest. They span 0.02 eV, or 5% of the largest."}, "cohesion": {"method": "The cell is parted at the weakest cut that was found for the clean boundary (others may be as weak) by 13 Å of vacuum, with a dipole correction, and relaxed. The change in the work of separation is the guest's energy on the faces less that in its lowest form at the boundary (Rice and Wang's measure), so a positive one strengthens it and a negative one embrittles it. This is ideal brittle parting, with no plasticity, and it matters only as far as the guest gathers there. r²SCAN relaxed 4 of the potential's forms on the faces.", "lab_check": "Too few measurements could be compared to pass or fail our changes to cohesion in conducting compounds. r²SCAN had the right sign for 0 of 2 guests that mechanical tests find to strengthen NiAl's boundaries, or for 2 of 2 with the guest left where the cut finds it. No other compound was checked.", "doubts": ["Some of these results are doubtful; see the notes after them."], "with_the_guest_in_its_lowest_form_on_or_just_under_either_face": {"form": "in place of Al, 0.3 Å beyond the outermost plane of a face that ends in Al and Ni", "r²SCAN": {"site_without_the_guest": {"neighbours": "4 Ni at a mean 2.41 Å and 4 Al at a mean 2.88 Å"}, "guest_to_neighbours_A": {"Ni": [2.57, 2.57, 2.63, 2.63], "Al": [2.92, 2.92, 3.0, 3.14]}, "largest_move_of_the_host_A": 0.06, "guest_Bader_charge_e": 1.47, "change_in_work_function_eV": -0.22, "segregation_energy_eV": -1.02}, "change_in_work_of_separation_eV_per_guest": {"r²SCAN": -0.64, "PBEsol": -0.65, "RPBE": -0.54}, "at_this_coverage": {"r²SCAN": {"J_m2": -0.13, "percent_of_the_clean_work": -3.7}}, "agreement": "The methods agree on the sign. In r²SCAN, PBEsol and RPBE it lowers the work of separation of the boundary. They span 0.11 eV, or 17% of the largest."}, "with_the_guest_left_where_that_cut_finds_it": {"form": "in place of Al, 1.4 Å beneath the outermost plane of a face that ends in Ni, though open to the vacuum", "r²SCAN": {"site_without_the_guest": {"neighbours": "6 Ni at a mean 2.45 Å and 5 Al at a mean 2.89 Å"}, "guest_to_neighbours_A": {"Ni": [2.55, 2.55, 2.63, 2.63, 2.71, 2.71], "Al": [2.9, 2.91, 2.91, 2.98, 3.13]}, "largest_move_of_the_host_A": 0.26, "guest_Bader_charge_e": 1.55, "change_in_work_function_eV": -0.07, "segregation_energy_eV": -0.4}, "change_in_work_of_separation_eV_per_guest": {"r²SCAN": -0.01, "PBEsol": -0.04, "RPBE": 0.01}, "at_this_coverage": {"r²SCAN": {"J_m2": 0.0, "percent_of_the_clean_work": -0.1}}, "agreement": "In r²SCAN, PBEsol and RPBE the value is within 0.05 eV of zero."}, "notes_on_the_results": {"doubts": ["In r²SCAN, on the faces, the cell without the guest is magnetic, which may be an artefact."]}}, "structure": {"about": "The lowest form at the boundary, relaxed in r²SCAN, in Å, from the guest outwards. The boundary is normal to z.", "cell": [[8.591, 0.0, 0.0], [0.0, 9.056, 0.0], [0.0, 0.0, 26.144]], "atoms": "Mg 0.00 0.00 0.00; Ni -1.48 -1.87 -1.18; Ni 1.48 -1.88 -1.18; Ni -1.48 -1.88 1.18; Ni 1.48 -1.88 1.18; Ni -1.47 0.81 2.08; Ni -1.48 0.81 -2.08; Ni 1.48 0.81 -2.08; Ni 1.48 0.81 2.08; Al -2.88 -0.05 0.00; Al 2.88 -0.05 0.00; Al 0.00 2.66 1.29; Al 0.00 2.66 -1.28; Al 0.00 -0.98 -2.89; Al 0.00 -0.99 2.89; Al -2.86 2.64 1.28; Al 2.87 2.64 1.28; Al -2.86 2.65 -1.28; Al 2.86 2.65 -1.28; Al 0.00 -3.69 -1.85; Al 0.00 -3.70 1.86; Al -2.87 -0.99 2.92; Al 2.87 -0.99 -2.93; Al 2.87 -0.99 2.92; Al -2.87 -0.99 -2.93; Al 0.00 1.73 3.86; Al 0.00 1.74 -3.86; Ni 1.44 4.36 0.00; Ni -1.44 4.36 0.00; Ni -4.29 0.78 2.02; Ni -4.30 0.79 -2.02; Ni 4.30 -1.85 -1.18; Ni -4.29 -1.86 1.18; Ni 1.44 3.58 2.98; Ni -1.43 3.58 2.98; Ni -1.43 3.59 -2.98; Ni 1.44 3.59 -2.98; Ni 1.43 -2.82 -3.75; Ni -1.43 -2.82 -3.75; Ni -1.43 -2.82 3.75; Ni 1.43 -2.82 3.75; Ni -1.43 -0.09 4.73; Ni 1.43 -0.09 -4.73; Ni 1.43 -0.09 4.73; Ni -1.43 -0.09 -4.73; Al 2.87 -3.72 -1.87; Al -2.87 -3.72 -1.87; Al -2.87 -3.72 1.87; Al 2.87 -3.72 1.87; Al -2.87 1.74 3.87; Al 2.87 1.74 3.87; Al 2.87 1.74 -3.87; Al -2.87 1.74 -3.87; Al 0.00 -1.91 -5.59; Al 0.00 -1.91 5.59; Ni -4.29 4.34 0.00; Ni -4.29 3.58 2.98; Ni -4.30 3.59 -2.98; Ni 4.29 -2.82 -3.75; Ni -4.30 -2.82 3.75; Ni -4.30 -0.09 4.74; Ni 4.29 -0.09 -4.74; Ni 1.43 2.66 5.69; Ni -1.43 2.66 5.69; Ni 1.43 2.66 -5.69; Ni -1.43 2.66 -5.69; Al 0.00 4.46 4.75; Al 0.00 4.47 -4.75; Al 2.86 -1.91 -5.60; Al 2.86 -1.91 5.60; Al -2.86 -1.91 5.60; Al -2.86 -1.91 -5.60; Al 0.00 0.83 6.54; Al 0.00 0.83 -6.54; Al -2.86 4.46 4.75; Al 2.86 4.46 4.75; Al -2.86 4.47 -4.75; Al 2.86 4.47 -4.75; Al 2.86 0.83 6.54; Al -2.86 0.83 6.54; Al 2.86 0.83 -6.54; Al -2.86 0.83 -6.54; Ni 1.43 -1.00 7.39; Ni -1.43 -1.00 7.39; Ni 1.43 -1.00 -7.40; Ni -1.43 -1.00 -7.40; Ni 4.30 2.66 5.69; Ni 4.29 2.66 -5.69; Ni 1.43 -3.70 -6.54; Ni -1.43 -3.70 -6.54; Ni 1.43 -3.70 6.54; Ni -1.43 -3.70 6.54; Al 0.00 3.57 7.49; Al 0.00 3.57 -7.49; Ni 4.29 -1.00 7.40; Ni 4.29 -1.00 -7.40; Ni 1.43 1.74 8.35; Ni -1.43 1.74 8.35; Ni 1.43 1.75 -8.35; Ni -1.43 1.75 -8.35; Ni 4.29 -3.70 -6.55; Ni 4.29 -3.70 6.55; Al 2.86 3.57 7.49; Al -2.86 3.57 7.49; Al 2.86 3.57 -7.49; Al -2.86 3.57 -7.49; Al 0.00 -2.80 8.34; Al 0.00 -2.80 -8.34; Al 0.00 -0.07 9.22; Al 0.00 -0.07 -9.22; Al 2.86 -2.80 8.34; Al 2.86 -2.80 -8.34; Al -2.86 -2.80 8.34; Al -2.87 -2.80 -8.34; Ni 4.29 1.74 8.35; Ni 4.29 1.75 -8.35; Al 2.86 -0.07 9.22; Al -2.87 -0.07 9.22; Al 2.86 -0.07 -9.22; Al -2.87 -0.07 -9.22; Ni 1.43 -1.93 10.10; Ni -1.43 -1.93 10.10; Ni 1.43 -1.93 -10.11; Ni -1.44 -1.93 -10.11; Ni 1.43 4.48 9.34; Ni -1.43 4.48 9.34; Ni 1.43 4.48 -9.34; Ni -1.43 4.48 -9.34; Al 0.00 2.65 10.16; Al 0.00 2.65 -10.16; Al 2.86 2.65 10.16; Al -2.87 2.65 10.16; Al 2.86 2.65 -10.16; Al -2.87 2.65 -10.16; Ni 4.29 -1.93 10.10; Ni 4.29 -1.93 -10.11; Ni 1.43 0.88 11.06; Ni -1.43 0.88 11.06; Ni 1.43 0.88 -11.07; Ni -1.43 0.88 -11.07; Ni 4.29 4.48 9.34; Ni 4.29 4.48 -9.34; Al 0.00 -3.69 11.22; Al 0.00 -3.69 -11.22; Al 0.00 -0.98 11.80; Al 0.00 -0.98 -11.80; Ni 4.29 0.88 11.06; Ni 4.29 0.88 -11.07; Al 2.86 -3.69 11.22; Al -2.87 -3.69 11.22; Al 2.86 -3.69 -11.22; Al -2.87 -3.69 -11.22; Al 2.86 -0.98 11.80; Al -2.87 -0.98 11.80; Al 2.86 -0.98 -11.80; Al -2.87 -0.98 -11.80; Ni 1.43 3.50 11.89; Ni -1.43 3.50 11.89; Ni 1.43 3.50 -11.89; Ni -1.43 3.50 -11.89; Ni 4.29 3.50 11.89; Ni 4.29 3.50 -11.89; Al 0.00 1.70 13.07; Ni 1.43 -2.68 13.07; Ni -1.43 -2.68 13.07; Al 2.86 1.70 13.07; Al -2.87 1.70 13.07; Ni 4.29 -2.68 13.07"}, "run_times": ["relaxations with the learned potential PET-MAD, which propose the guest's sites, 3 runs (128 to 168 atoms): 47 to 116 s each on 16 vCPUs (AMD EPYC).", "r²SCAN relaxation, 8 runs (128 to 168 atoms): 86 to 299 s each on 8 vCPUs (AMD EPYC, Intel Xeon).", "r²SCAN single point, with a search for lower electronic states, in the DFT code, 9 runs (128 to 168 atoms): 30 to 91 s each on one H200.", "PBEsol stresses of the perfect crystal, for its lattice, in the DFT code (2 atoms): 5 s on 16 vCPUs (AMD EPYC).", "PBEsol single point, with a search for lower electronic states, in the DFT code, 6 runs (128 to 168 atoms): 20 to 42 s each on one H200.", "PBEsol single point, with a search for lower electronic states, in the DFT code (128 atoms): 56 s on 16 vCPUs (AMD EPYC).", "RPBE stresses of the perfect crystal, for its lattice, in the DFT code (2 atoms): 7 s on 16 vCPUs (AMD EPYC).", "RPBE single point, with a search for lower electronic states, in the DFT code, 5 runs (128 to 168 atoms): 17 to 38 s each on one H200.", "RPBE single point, with a search for lower electronic states, in the DFT code (128 atoms): 88 s on 16 vCPUs (AMD EPYC).", "RPBE single point, with a search for lower electronic states, in the DFT code (168 atoms): 24 s on one H100.", "r²SCAN relaxation, 6 runs (168 atoms): 24 to 35 s each on one H200.", "r²SCAN single point, with a search for lower electronic states, in the DFT code (168 atoms): 107 s on one H100."]}